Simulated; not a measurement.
{"formula": "Rb2TlCo2F7", "space_group": "Imm2", "property": "band gap", "method": {"name": "HSE06, without phonons or spin–orbit coupling, but for the values that name the coupling", "program": "dft", "known_error": "In our tests on 44 magnetic insulators of 3d metals, HSE06 missed the measured gap, mostly an edge of absorption, by 0.7 eV on average, and was usually too wide."}, "notes": ["Whether the gap is direct is judged in the zone of the magnetic cell, which is twice as large as the crystal's primitive cell and folds its bands.", "Excitations within a partly filled d shell can absorb light far below this gap.", "That is with the moments along c, and is only an estimate, since a magnet's band edges may be other states in the two methods.", "The remaining notes are on the crystal's structure and ground state.", "r²SCAN+U can choose the wrong magnetic order, or give one to a crystal that really has none.", "With a U, an order of the d orbitals can distort a crystal far more than it really does."], "values": {"band_gap_eV": 5.11, "gap_type": "indirect, but nearly direct", "least_direct_gap_eV": 5.12, "band_gap_with_spin_orbit_eV": 5.09, "sizes_of_the_largest_moments_within_atomic_spheres_μB": {"Co": 2.64}}, "structure": {"cell": {"a": 4.136, "b": 21.992, "c": 4.137}, "sites": [["Rb", "4d", 0, 0.1851, 0], ["Tl", "2a", 0, 0, 0.0062], ["Co", "4d", 0, 0.4059, 0.0018], ["F", "2b", 0, 0.5, 0.997], ["F", "4d", 0, 0.0945, 0.5008], ["F", "4d", 0, 0.3137, 0.004], ["F", "4d", 0, 0.4054, 0.5016]], "relaxed_in": "r²SCAN+U (U = 2.3 eV on Co)", "starting_structure": "a calculated one from the Alexandria database"}, "ground_state": {"method": "r²SCAN+U", "program": "dft", "energy_above_hull_meV_per_atom": 18, "band_gap_eV": 3.94, "band_gap_with_spin_orbit_eV": 3.92, "magnetic_order": "antiferromagnetic"}, "notes_on_the_results": {"notes": ["The gap with spin–orbit coupling is HSE06's, less the 0.02 eV that the coupling takes from the gap in r²SCAN+U on this structure.", "The remaining notes are on the crystal's structure and ground state.", "The crystal's structure is within 0.1 Å of space group I4/mmm.", "The crystal's relaxation began in space group I4/mmm with 12 atoms in the primitive cell, and didn't keep that symmetry."]}, "run_times": {"this_property": ["HSE06 single point with band energies (24 atoms, 16 k-points, bands at 5 k-points, spin-polarised): 3.2 min on 16 vCPUs (Intel Xeon)."]}}